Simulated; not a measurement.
{"reaction": "ZnClBr → ZnBr + Cl", "what": "Loss of Cl from bromochlorozinc as a radical, in the gas", "about": "Each species is calculated as one uncharged molecule in vacuum, in its lowest form found, whatever its form in a real solid, liquid or vapour. Molecules are chosen to fill series, and some have never been made.", "series": ["Loss of X from ZnBrX as a radical, in the gas", "Loss of Cl from ZnClZ as a radical, in the gas"], "method": {"program": "The DFT code, in Gaussian basis sets, with all electrons and scalar relativity (X2C).", "structures": "Shapes, conformers and spins were searched with the learned potential OrbMol-v2. The lowest few of each spin were then relaxed in PBE0-D3(BJ), which also gave the harmonic vibrations. That used x2c-TZVPPall on C and H, and the energies' basis on other atoms.", "energies": "Single points on those structures, each with a search for lower electronic states, in x2c-TZVPPall (quadruple zeta from K on) with added diffuse functions, and with no counterpoise correction. Open shells are unrestricted, and so is a singlet where that lowers it. Each species has the spin that is lowest in ωB97M-V, which is the main method. ωB97M(2) is a double hybrid.", "CCSD(T)": "On restricted Hartree–Fock orbitals, in x2c-TZVPPall, plus MP2's change on going to x2c-QZVPPall with added diffuse functions. Hf to Hg instead have cc-pwCVTZ-PP and cc-pwCVQZ-PP, with core potentials. The valence is correlated, with any shells just under it, and the rest is frozen. It isn't extrapolated to a complete basis.", "thermal_terms": "An ideal gas at 1 bar, of rigid rotors with PBE0-D3(BJ)'s unscaled harmonic vibrations. The entropy of modes under about 100 cm⁻¹ is damped by Grimme's formula. Only one conformer counts, so entropies and free energies of floppy molecules are rough. All the methods share these terms, and the spin–orbit shift.", "charges_and_bond_orders": "Intrinsic charges and spin populations come from the DFT code's own form of intrinsic atomic orbitals, and bond orders are Wiberg–Mayer indices in similar orbitals.", "spin_orbit_coupling": "Only degenerate radicals' first-order lowering is counted, from their PBE0 orbitals, or for a free atom from the DFT code's built-in PBE atom."}, "check_against_measurements": "On 36 measured main-group bond enthalpies (nearly all to H, halogens or alkyls, and none of them to Ga or In), ωB97M-V is off by a mean of 10 kJ/mol (3.1%), and passes the marks that were set beforehand. Its changes between like molecules are 18% off, and 40 of the 40 clear ones have the right sign. The other methods' mean errors are PBE0-D3(BJ) 4.7% on 39, r²SCAN-D4 5.4% on 39, ωB97M(2) 3.3%, CCSD(T) 3.3% on 38. Cases that the two ωB97M functionals were probably fitted to don't count for those.", "check_of_the_search": "Of 139 random reactions that were searched again, with 2.5 times the effort and other random starts, 0 of 263 species and 2 of 32 saddles came out over 4 kJ/mol lower. The largest fall in a barrier was 41 kJ/mol (13%). The reaction enthalpies moved by a mean of 0.1 kJ/mol (0.04%). That leaves out 1 whose repeat hadn't ended.", "products_less_reactants": {"enthalpy_at_298_K_kJ_per_mol": {"ωB97M-V": 427.6, "PBE0-D3(BJ)": 418.6, "r²SCAN-D4": 423.2, "ωB97M(2)": 425.9, "CCSD(T)": 429.7}, "agreement": "The 5 values agree on its sign. They span 11 kJ/mol, or 3% of ωB97M-V's.", "its_parts_kJ_per_mol": {"ωB97M-V electronic energy": 433.5, "spin–orbit shift": -3.7, "PBE0-D3(BJ) zero-point energy": -4.1, "heating to 298 K": 1.8}, "PBE0-D3(BJ)_entropy_at_298_K_J_per_mol_K": 131, "ωB97M-V_Gibbs_energy_at_1_bar_kJ_per_mol": {"298 K": 389, "500 K": 361, "700 K": 333}, "D3(BJ)_dispersion's_part_of_PBE0's_value_kJ_per_mol": 3.2}, "the_broken_bond_in_PBE0-D3(BJ)": {"ligand": "Cl", "distances_Å": {"Zn–Cl": 2.071}, "bond_order": 0.5, "relaxed_force_constant_N_per_m": 268, "ligand's_intrinsic_charge_e": -0.68, "ligand's_Bader_charge_e": -0.56, "electronic_energy_to_part_the_unrelaxed_fragments_kJ_per_mol": 428, "their_relaxation_afterwards_kJ_per_mol": {"the rest": -4, "the ligand": 0}}, "ceilings_on_the_rate": {"method": "A rough ceiling, as no path was searched: the equilibrium constant, times the rate at which the two products would rejoin if every collision of hard spheres 5 Å across did so, and at most kT/h. A barrier to rejoining, a change of spin or the need to line up makes the real rate lower, perhaps by powers of ten. It's the forward rate alone, in the high-pressure limit, so a small molecule at a reactor's pressure can be far slower, and a surface far faster. The rates aren't checked against measurements, and an error of 10 kJ/mol changes one 8-fold at 300 °C. The methods share their entropies, whose error can be tenfold too, and isn't in the spread.", "200 °C": {"log10_of_the_rate_per_s": {"ωB97M-V": -30.4, "PBE0-D3(BJ)": -29.4, "r²SCAN-D4": -29.9, "ωB97M(2)": -30.2, "CCSD(T)": -30.6}, "spread_across_methods_in_powers_of_ten": 1.2, "in_ωB97M-V": {"set_by": "the products' parting", "ΔH_kJ_per_mol": 428, "log10_of_the_prefactor_of_exp(−ΔH/RT)_per_s": 16.8}}, "300 °C": {"log10_of_the_rate_per_s": {"ωB97M-V": -22.2, "PBE0-D3(BJ)": -21.4, "r²SCAN-D4": -21.8, "ωB97M(2)": -22.0, "CCSD(T)": -22.4}, "spread_across_methods_in_powers_of_ten": 1.0, "in_ωB97M-V": {"set_by": "the products' parting", "ΔH_kJ_per_mol": 427, "log10_of_the_prefactor_of_exp(−ΔH/RT)_per_s": 16.8}}, "400 °C": {"log10_of_the_rate_per_s": {"ωB97M-V": -16.4, "PBE0-D3(BJ)": -15.7, "r²SCAN-D4": -16.0, "ωB97M(2)": -16.3, "CCSD(T)": -16.6}, "spread_across_methods_in_powers_of_ten": 0.9, "in_ωB97M-V": {"set_by": "the products' parting", "ΔH_kJ_per_mol": 427, "log10_of_the_prefactor_of_exp(−ΔH/RT)_per_s": 16.8}}}, "species": [{"species": "ZnClBr", "name": "bromochlorozinc", "formula": "BrClZn", "spin": "singlet", "starts_relaxed": {"by the learned potential": 8, "by DFT, until clearly higher": 3}, "in_PBE0-D3(BJ)": {"bonds_to_the_centre": [{"ligand": "Cl", "count": 1, "distances_Å": {"Zn–Cl": 2.071}, "bond_order": 0.5, "relaxed_force_constant_N_per_m": 268, "ligand's_intrinsic_charge_e": -0.68}, {"ligand": "Br", "count": 1, "distances_Å": {"Zn–Br": 2.198}, "bond_order": 0.56, "relaxed_force_constant_N_per_m": 234, "ligand's_intrinsic_charge_e": -0.63}], "angles_degrees": {"Br–Zn–Cl": [180]}, "centre's_charge_e": {"intrinsic": 1.3, "Bader": 1.04}, "dipole_moment_D": 0.35, "highest_filled_level_eV": -8.74, "orbital_gap_eV": 6.99, "zero_point_energy_kJ_per_mol": 5.7, "entropy_at_298_K_J_per_mol_K": 290, "strongest_harmonic_infrared_bands_[cm⁻¹,km/mol]": [[277, 2], [480, 66]], "atoms_Å": "Zn 0.000 0.000 0.000; Cl 1.937 -0.175 0.712; Br -2.056 0.188 -0.754"}}, {"species": "ZnBr", "name": "zinc monobromide", "formula": "BrZn", "spin": "doublet", "⟨S²⟩_in_ωB97M-V": 0.754, "starts_relaxed": {"by the learned potential": 8, "by DFT, until clearly higher": 1}, "in_PBE0-D3(BJ)": {"bonds_to_the_centre": [{"ligand": "Br", "count": 1, "distances_Å": {"Zn–Br": 2.284}, "bond_order": 0.55, "relaxed_force_constant_N_per_m": 157, "ligand's_intrinsic_charge_e": -0.72}], "centre's_charge_e": {"intrinsic": 0.72, "Bader": 0.52}, "centre's_intrinsic_spin_population": 0.72, "dipole_moment_D": 2.51, "highest_filled_level_eV": -6.55, "orbital_gap_eV": 2.94, "zero_point_energy_kJ_per_mol": 1.6, "entropy_at_298_K_J_per_mol_K": 256, "strongest_harmonic_infrared_bands_[cm⁻¹,km/mol]": [[272, 23]], "atoms_Å": "Zn 0.000 0.000 0.000; Br 0.032 0.796 2.141"}}, {"species": "Cl", "name": "chlorine atom", "formula": "Cl", "smiles": "[Cl]", "spin": "doublet", "⟨S²⟩_in_ωB97M-V": 0.752}], "run_times": ["search over shapes, conformers and spins, with the learned potential OrbMol-v2, 2 runs (2 to 3 atoms): 7 to 11 s each on 4 vCPUs (AMD EPYC, Intel Xeon).", "PBE0-D3(BJ) relaxations and vibrations, in the DFT code, 3 runs (1 to 3 atoms): 5 to 131 s each on 4 vCPUs (AMD EPYC, Intel Xeon).", "single points in four functionals, with PBE0's charges and bond orders, in the DFT code, 3 runs (1 to 3 atoms): 7 to 38 s each on 4 vCPUs (AMD EPYC, Intel Xeon).", "CCSD(T) in a triple-zeta basis, and MP2 in a quadruple-zeta one, in the DFT code (3 atoms): 15 s on 8 vCPUs (AMD EPYC).", "CCSD(T) in a triple-zeta basis, and MP2 in a quadruple-zeta one, in the DFT code, 2 runs (1 to 2 atoms): 4 to 19 s each on 4 vCPUs (AMD EPYC).", "PBE0-D3(BJ) single points of the two unrelaxed fragments, in the DFT code (2 atoms): 5 s on 4 vCPUs (AMD EPYC)."]}